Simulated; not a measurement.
{"formula": "Zn3N2", "space_group": "Ia-3", "property": "Seebeck coefficient against doping and temperature", "of": {"carriers": "holes"}, "method": {"name": "Boltzmann equation at a constant relaxation time, on r²SCAN's bands with spin–orbit coupling", "program": "Our DFT code and BoltzTraP2 26.3.1", "known_error": "In our tests on six undoped semimetals at 300 K, it had the wrong sign in four, and missed the measured coefficients by 9 to 177 μV/K. In later tests with our DFT code on ScAs and WSi₂, whose bands overlap by over 1 eV, it had the right signs, and missed their small coefficients by up to 7 μV/K. In our tests on 18 doped crystals with gaps under 1 eV in r²SCAN, it missed 76 measured coefficients by 24 μV/K in the median, and nine in ten by under 100."}, "notes": ["BoltzTraP2 interpolated the bands from 99 k-points that symmetry leaves distinct, and misses further points near the edges by about 2 meV.", "The undoped values hang on the gap, and the coefficient above all on the assumption that electrons and holes have the same relaxation time.", "Each mass is that of one parabolic band with as many holes and the same conductivity or Seebeck coefficient. Those are of the holes alone, and count the undoped crystal's own among them.", "While one sign of carrier conducts, the coefficient depends on how the relaxation time changes with energy, and not on its length. The second set of values has scattering in proportion to the density of states, which in doped crystals missed measurements by more, nearly always falling short, and sometimes had the wrong sign.", "Doping only moves the Fermi level in the static crystal's bands, which is crude at 10²¹ per cm³. Phonon drag and polarons are left out, and whether the crystal can be so doped or so heated isn't calculated."], "caution": "Some of these results are doubtful; see the notes after them.", "values": {"net_doping_per_cm3": [1e+18, 1e+19, 1e+20, 1e+21], "seebeck_coefficient_microvolt_per_K": {"300 K": [-16, 401, 248, 87], "600 K": [-81, 66, 309, 145], "900 K": [-72, -30, 264, 182]}, "seebeck_coefficient_with_scattering_by_density_of_states_microvolt_per_K": {"300 K": [-156, -306, -30, 56], "600 K": [-44, -84, -206, 17], "900 K": [-32, -44, -117, -128]}, "conductivity_over_relaxation_time_1e18_per_ohm_m_s": {"300 K": [0.1, 0.24, 2.3, 24], "600 K": [0.97, 0.71, 2.4, 23], "900 K": [2.4, 2.0, 2.7, 22]}, "undoped_seebeck_coefficient_microvolt_per_K": {"300 K": -135, "600 K": -90, "900 K": -75}, "undoped_seebeck_coefficient_with_scattering_by_density_of_states_microvolt_per_K": {"300 K": -84, "600 K": -39, "900 K": -31}, "undoped_conductivity_over_relaxation_time_1e18_per_ohm_m_s": {"300 K": 0.2, "600 K": 1.1, "900 K": 2.4}, "undoped_carriers_of_each_sign_per_cm3": {"300 K": 2.8e+17, "600 K": 2.8e+18, "900 K": 8.9e+18}, "fermi_level_below_the_valence_band_top_eV": {"300 K": [-0.1, -0.05, 0.02, 0.14], "600 K": [-0.22, -0.16, -0.04, 0.12], "900 K": [-0.31, -0.27, -0.13, 0.08]}, "conductivity_mass_in_electron_masses": {"300 K": [1.2, 1.2, 1.2, 1.2], "600 K": [1.2, 1.2, 1.2, 1.2], "900 K": [1.3, 1.3, 1.3, 1.3]}, "seebeck_mass_in_electron_masses": {"300 K": [3.1, 3.1, 3.1, 3.0], "600 K": [3.0, 3.0, 3.0, 2.9], "900 K": [2.9, 2.9, 2.9, 2.8]}, "highest_power_factor_over_relaxation_time_1e10_W_per_m_K2_s": {"300 K": 19, "600 K": 48, "900 K": 72}, "doping_at_that_power_factor_per_cm3": {"300 K": 5e+20, "600 K": 9e+20, "900 K": 1e+21}, "seebeck_coefficient_at_that_power_factor_microvolt_per_K": {"300 K": 133, "600 K": 151, "900 K": 182}, "gap_of_these_bands_eV": 0.1}, "structure": {"cell": {"a": 9.716}, "sites": [["Zn", "48e", 0.0997, 0.1484, 0.6234], ["N", "8a", 0, 0, 0], ["N", "24d", 0.2706, 0, 0.25]], "relaxed_in": "r²SCAN", "starting_structure": "a calculated one from the Materials Project"}, "ground_state": {"method": "r²SCAN", "program": "our DFT code", "energy_above_hull_meV_per_atom": 0, "magnetic_order": "none"}, "notes_on_the_results": {"notes": ["The undoped crystal's own electrons and holes change the coefficient by 10 μV/K or more up to 10¹⁹ per cm³ at 300 K, up to 10²⁰ at 600 K and up to 10²⁰ at 900 K, and the second set's often at heavier doping and lower temperature too. Those values, of which some even have their sign reversed, hang on the gap, and on giving electrons and holes the same relaxation time. r²SCAN usually makes a gap too narrow. HSE06 gives these bands a gap of 0.93 eV.", "The bands have a gap of 0.10 eV, against a gap of 0.12 eV without spin–orbit coupling. A narrow gap or an overlap can change much with the method, and these results with it.", "Within 0.3 eV of their top, the valence bands have maxima at Γ (one valley) and at Γ (one valley, shared by 2 bands, 0.03 eV lower).", "The highest power factor is sought among the dopings of 10¹⁷ to 10²¹ per cm³ that give the coefficient the carriers' own sign, and leave the Fermi level within 0.5 eV of the gap. At 900 K it is still rising at one of those limits.", "The remaining notes are on the crystal's structure and ground state.", "Only estimates put some other structures of this formula higher, so one may still be lower. They rest partly on a stored DFT result in ABINIT's r²SCAN, shifted by a fit to the scale of our DFT code's r²SCAN, and partly on a structure that a learned potential relaxed, and DFT didn't.", "In r²SCAN, a gap as narrow as this crystal's is often half the real one, or less."]}, "run_times": {"this_property": ["Our DFT code, r²SCAN+SOC single point with band energies, 4 runs (40 atoms, 4×4×4 k-mesh): from 49 s (bands at 11 k-points) to 2.0 min (bands at 57 k-points) on 16 vCPUs (Intel Xeon), summing to 5.4 min.", "BoltzTraP2, band interpolation and Boltzmann transport (40 atoms, 16 bands, 99 irreducible k-points): 4 s on 4 vCPUs (AMD EPYC).", "BoltzTraP2, band interpolation and search for valleys (40 atoms, 16 bands, 99 irreducible k-points): 3 s on 4 vCPUs (AMD EPYC).", "Together these used 87 vCPU-minutes."]}}